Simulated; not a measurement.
{"formula": "Sr2LaZn3", "space_group": "Cmmm", "property": "plasma frequency and Fermi velocity", "method": {"name": "r²SCAN", "program": "The DFT code and BoltzTraP2 26.3.1", "known_error": "In our tests on 28 metals, its plasma frequencies missed the measured ones by 13% in the median and were mostly too high, most of all in the magnets Fe and FeSn, at 1.7 and 2.6 times the measured."}, "notes": ["BoltzTraP2 interpolated the bands from 5421 irreducible k-points. The sums over the Fermi surface are at 300 K, without spin–orbit coupling. The plasma frequency is Drude's, unscreened. All electrons are taken to have one mean free path λ, which isn't calculated. Correlations that make electrons heavier are left out."], "values": {"plasma_frequency_eV": 3.09, "rms_fermi_velocity_1e5_m_per_s": 3.89, "resistivity_times_mean_free_path_1e-16_ohm_m2": 21.7, "lowest_plasma_frequency_eV": 2.18, "highest_plasma_frequency_eV": 3.53, "resistivity_times_mean_free_path_along_best_axis_1e-16_ohm_m2": 16.4, "resistivity_times_mean_free_path_along_worst_axis_1e-16_ohm_m2": 38.3}, "structure": {"cell": {"a": 5.449, "b": 16.36, "c": 7.609}, "sites": [["Sr", "2a", 0, 0, 0], ["Sr", "2d", 0, 0, 0.5], ["Sr", "4i", 0, 0.3327, 0], ["La", "4j", 0, 0.3371, 0.5], ["Zn", "4l", 0, 0.5, 0.2613], ["Zn", "8n", 0, 0.1725, 0.2745]], "relaxed_in": "r²SCAN", "starting_structure": "a calculated one from the Alexandria database"}, "ground_state": {"method": "r²SCAN", "program": "dft", "energy_above_hull_meV_per_atom": 41, "magnetic_order": "none"}, "notes_on_the_results": {"notes": ["The plasma frequency is 3.53 eV along a, 3.39 along b and 2.18 along c, with a root mean square of 3.09. On their own k-mesh, these sums have 0.68 states per eV and atom at the Fermi level.", "The resistivity times λ is 16.4 × 10⁻¹⁶ Ω m² along a, 19.5 along b and 38.3 along c, with a harmonic mean of 21.7."]}, "run_times": {"this_property": ["r²SCAN single point with band energies, 13 runs (12 atoms, 144 k-points): from 12 s (bands at 50 k-points) to 90 s (bands at 1,807 k-points) on 16 vCPUs (AMD EPYC), summing to 9.5 min.", "BoltzTraP2, band interpolation and Boltzmann transport, 5 runs (12 atoms, 7 bands): from 3 s (50 irreducible k-points) to 17 s (1,881 irreducible k-points) on 4 vCPUs (AMD EPYC), summing to 34 s.", "BoltzTraP2, band interpolation and Boltzmann transport (12 atoms, 7 bands, 5,421 irreducible k-points): 99 s on 32 vCPUs (AMD EPYC).", "Together these used 3.5 vCPU-hours."]}}